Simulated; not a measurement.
{"formula": "ZrAu2Zn", "space_group": "Fm-3m", "property": "optical response and colour of a metal", "method": {"name": "r²SCAN", "program": "dft", "known_error": "In our tests on 21 metals, its reflectance near 633 nm missed the measured one by 4 percentage points in the median, but by 19 to 28 in copper, TiN and AuAl₂, and in an earlier test by 38 in VN."}, "notes": ["The spectrum is that of independent particles, without local fields or spin–orbit coupling. The free electrons' damping isn't calculated, but taken as 0.1 eV. The transitions between bands are smeared by 0.1 eV, and their lifetimes, which would smooth peaks and dips, are left out.", "A reflectance is a flat surface's at normal incidence, and the colour is that of its mirror reflection in daylight. They and ε are means over polarisations. The film is free-standing and has that mean ε, and the sunlight is AM1.5G. The sphere is far smaller than the wavelength, and a value for a range is a mean over photon energy. The dip is the lowest clear local minimum from 390 to 750 nm, and its place is only rough.", "r²SCAN puts the filled d bands of Au too high, so any transitions from them begin too low, in a true metal by some tenths of an eV.", "The lowest plasmon is taken as the first energy at which ε₁ rises through zero with an ε₂ under 2, or under 5 if that zero is sharp. The strongest peak of energy loss can lie far higher. Over 8 eV ε₁ often grazes zero, so the plasmon can be many eV wide, and another zero could have counted. Its energy hasn't been tested against measurement."], "structure": {"cell": {"a": 6.577}, "sites": [["Zr", "4a", 0, 0, 0], ["Au", "8c", 0.25, 0.25, 0.25], ["Zn", "4b", 0.5, 0.5, 0.5]], "relaxed_in": "r²SCAN", "starting_structure": "a calculated one from the Materials Project"}, "values": {"unscreened_plasma_energy_of_free_electrons_eV": 5.53, "lowest_plasmon_eV": 12.72, "interband_onset_eV": null, "reflectance_percent": {"450 nm": 45, "550 nm": 47, "633 nm": 47, "650 nm": 48}, "permittivity_at_633_nm": {"ε1": 0.35, "ε2": 14}, "dip_in_reflectance": {"wavelength_nm": 580, "reflectance_percent": 44}, "interband_ε2": {"0.5 eV": 25, "0.75 eV": 29, "1 eV": 27, "1.25 eV": 23, "1.5 eV": 20, "2 eV": 13, "3 eV": 13, "5 eV": 9.9}, "colour_CIELAB": {"L*": 74, "a*": -3, "b*": 1, "C*": 3}, "sunlight_absorbed_by_an_opaque_piece_percent": 43, "daylight_through_a_10_nm_film_percent": 29, "absorption_of_a_small_sphere_in_water_um2_per_um3": {"400 to 700 nm": 17, "700 to 1350 nm": 6.5}, "mean_interband_ε2_from_800_to_2500_nm": 25}, "ground_state": {"method": "r²SCAN", "program": "dft", "energy_above_hull_meV_per_atom": 0, "magnetic_order": "none"}, "notes_on_the_results": {"notes": ["The mean ε₁ first rises through zero at 1.94 eV, but with an ε₂ of 13 that is too damped to count as a plasmon. The lowest zero that is sharp, or has little loss, is the plasmon at 12.72 eV.", "Up to 8 eV, the mean ε₂ of the transitions between bands has local peaks of 30 at 0.8 eV, 17 at 2.4 eV and 11 at 5.4 eV. It is already over 1 at 0.3 eV, the lowest energy that is looked at, so no onset is given. A clear window, in which it stays under 1 just above the plasmon, is looked for only where the plasmon lies under 5 eV.", "Between 0.5 and 5 eV, a small sphere of it in water absorbs with its most prominent peak at 4.04 eV, where its cross-section for each volume is 48 μm² per μm³ and ε is −0.64 + 8.0i. The sphere's plasmon needs ε₁ near −3.5 and a small ε₂."]}, "run_times": {"this_property": ["r²SCAN single point with independent-particle optics (4 atoms, 1,024 k-points, 27 empty bands, k·p interpolation between the k-points): 1.7 min on 4 vCPUs (AMD EPYC)."]}}